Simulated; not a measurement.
{"material": "amorphous Nb₆₃Al₃₇ oxide", "family": "optical oxide films and glasses", "design": {"base": "Nb", "second": "Al", "second_percent": 37, "third": null, "third_percent": 0, "fourth": null, "fourth_percent": 0}, "nominal_atomic_percent": {"Al": 11.82, "Nb": 20.13, "O": 68.05}, "method": "One cell of this glass, which learned potentials quenched from the melt and DFT then relaxed. One cell's values scatter about the glass's. Springs kept the hot anions from pairing. So fast a quench leaves more disorder than a real glass has, and the composition may really crystallise or unmix. VASP then calculated the cells in r²SCAN+rVV10 at one k-point, without spin. A cell counts as relaxed if no force is over 0.15 eV/Å. A learned potential proposes how the ions follow a strain or a field, and directions in which it slides are pinned. That can leave one cell's modulus a fifth too high. The moduli are Voigt's averages, an upper bound. Neighbours are counted within 1.32 times the cation's usual distance to its three nearest anions, and their means are over the cations. The mean bond length averages each kind of bond's median. The formation energy is from the elements' crystals and molecules, whose runs had their own cutoff and k-meshes, with no correction. The electrons' responses are plain r²SCAN's. The spectrum is of independent electrons on a finer mesh, with the empty bands raised by HSE06's shift. Tauc's line is fitted where α is 30,000 to 200,000 per cm, and no gap is given where it ends well below the cells' lowest transitions. The index is at 633 nm, from ε∞ in a finite field, with that spectrum's dispersion.", "check_against_measurements": {"summary": "Against measurements on dense films and bulk glasses of oxides and oxynitrides, this method's mean error, and its root-mean-square error in a change, were: density 1% low and 5% (45 cases); Young's modulus 18% low and 21% (29 cases); index 1% high and 3% (34 cases); dielectric constant κ 3% low and 37% (76 cases); Tauc gap 13% low and 23% (31 cases, and 1 with no value). Over amorphous materials of all sorts, they were 1% high and 2% for 50 bond lengths, and 1% high and 13% for 53 coordination numbers. No formation energy or thermal conductivity was compared.", "properties": {"density": {"bar": "met", "least_change_taken_as_resolved": "12%"}, "Young's modulus": {"bar": "missed, with an error in a change of 21% (23% among films), against a bar of 11% and 64% for predicting no change", "least_change_taken_as_resolved": "26%"}, "refractive index": {"bar": "missed, with an error in a change of 4.1% among films, against a bar of 3.5% and 19% for predicting no change", "least_change_taken_as_resolved": "7%"}, "dielectric constant κ": {"bar": "missed, with an error in a change of 37% (45% among films), against a bar of 15% and 90% for predicting no change", "least_change_taken_as_resolved": "57%"}, "Tauc gap": {"bar": "missed, with an error in a change of 23%, against a bar of 9% and 39% for predicting no change", "least_change_taken_as_resolved": "26%"}, "mean bond length": {"bar": "missed, with an error in a change of 2.7% among films, against a bar of 2% and 22% for predicting no change", "least_change_taken_as_resolved": "4%"}, "mean coordination number": {"bar": "missed, with an error in a change of 13% (15% among films), against a bar of 10% and 69% for predicting no change", "least_change_taken_as_resolved": "17%"}}}, "atoms_in_the_cell": {"Al": 11, "Nb": 21, "O": 69}, "density_g_per_cm3": 4.053, "youngs_modulus_gpa": 87.305, "mean_coordination": 5.125, "mean_bond_length_angstrom": 1.906, "formation_energy_ev_per_atom": -2.952, "bulk_modulus_gpa": 64.343, "shear_modulus_gpa": 34.268, "failures": [], "structure_from_the_learned_potential": {"cubic_cell_side_angstrom": 11.111, "positions_angstrom": {"Al": [[9.955, 4.343, 6.233], [0.394, 7.087, 2.722], [8.594, 7.418, 2.159], [9.752, 4.645, 3.224], [4.282, 10.744, 3.621], [4.225, 8.07, 8.74], [2.691, 1.931, 5.021], [1.502, 9.242, 6.603], [7.829, 11.097, 6.191], [7.462, 3.715, 1.392], [4.765, 5.181, 2.627]], "Nb": [[0.061, 1.107, 6.772], [9.826, 10.416, 0.729], [6.747, 10.282, 9.413], [2.007, 5.392, 5.39], [9.875, 10.096, 8.496], [1.815, 3.17, 2.451], [8.95, 1.393, 3.284], [0.26, 2.191, 10.323], [4.381, 10.91, 6.859], [3.198, 4.891, 8.848], [3.478, 1.826, 9.269], [1.886, 10.009, 9.792], [0.956, 10.402, 3.469], [3.095, 7.242, 0.637], [6.7, 8.533, 4.792], [5.652, 0.909, 0.718], [8.994, 4.834, 9.719], [6.542, 7.033, 10.539], [5.03, 5.678, 6.16], [11.011, 6.522, 7.976], [6.429, 2.721, 8.039]], "O": [[3.983, 0.706, 5.053], [2.73, 10.034, 3.198], [1.236, 6.139, 3.921], [9.709, 10.973, 6.621], [2.134, 3.161, 9.119], [3.34, 11.042, 8.679], [8.114, 9.531, 5.278], [2.538, 8.53, 8.772], [0.765, 10.224, 7.906], [2.043, 1.508, 3.392], [1.773, 0.852, 10.139], [7.919, 10.327, 7.917], [3.339, 4.576, 6.955], [10.584, 0.885, 3.868], [0.934, 10.492, 5.399], [0.309, 10.759, 1.649], [6.096, 4.636, 1.734], [9.913, 6.282, 2.486], [1.387, 7.044, 1.292], [7.376, 6.986, 1.016], [10.728, 1.199, 8.614], [7.584, 7.517, 3.559], [7.909, 3.286, 8.958], [4.739, 7.76, 10.459], [3.309, 4.226, 2.262], [2.663, 9.197, 0.174], [4.438, 6.415, 8.194], [6.157, 0.982, 9.44], [8.658, 4.5, 0.382], [6.016, 10.507, 6.182], [4.515, 1.695, 7.528], [0.794, 7.638, 6.67], [4.628, 3.529, 9.219], [5.0, 0.668, 2.406], [6.998, 2.124, 0.842], [5.265, 9.486, 8.427], [7.361, 8.369, 9.675], [0.48, 5.072, 6.481], [5.113, 5.175, 4.381], [5.38, 9.41, 3.834], [10.12, 1.412, 0.209], [1.47, 5.84, 8.719], [7.847, 0.966, 4.611], [6.068, 4.245, 6.918], [9.952, 8.339, 8.18], [9.243, 4.863, 4.814], [9.467, 5.313, 7.626], [8.648, 3.282, 2.7], [6.096, 7.249, 6.118], [6.228, 10.299, 0.209], [1.376, 2.838, 0.684], [0.268, 8.697, 3.402], [10.589, 3.717, 9.634], [10.101, 6.363, 9.755], [9.43, 8.749, 1.375], [3.35, 6.652, 5.624], [4.193, 6.804, 2.022], [8.569, 0.115, 1.978], [7.286, 1.597, 6.951], [3.248, 9.518, 6.41], [8.75, 10.529, 10.153], [0.191, 3.881, 2.926], [4.084, 1.614, 11.053], [11.105, 9.858, 10.235], [7.138, 5.639, 9.53], [2.44, 3.66, 4.67], [10.279, 2.62, 6.26], [3.216, 5.718, 10.64], [1.857, 1.613, 6.516]]}}, "structure_relaxed_by_dft": {"cubic_cell_side_angstrom": 11.115, "positions_angstrom": {"Al": [[9.975, 4.326, 6.241], [0.41, 7.097, 2.744], [8.599, 7.415, 2.159], [9.754, 4.652, 3.242], [4.299, 10.751, 3.62], [4.213, 8.071, 8.742], [2.722, 1.933, 5.033], [1.496, 9.254, 6.593], [7.827, 11.094, 6.195], [7.472, 3.732, 1.394], [4.742, 5.192, 2.623]], "Nb": [[0.09, 1.078, 6.762], [9.812, 10.426, 0.725], [6.744, 10.268, 9.426], [2.041, 5.395, 5.404], [9.86, 10.109, 8.496], [1.805, 3.171, 2.477], [8.952, 1.41, 3.294], [0.253, 2.169, 10.328], [4.406, 10.905, 6.865], [3.212, 4.872, 8.838], [3.5, 1.8, 9.289], [1.865, 10.013, 9.775], [0.956, 10.431, 3.46], [3.079, 7.233, 0.613], [6.721, 8.564, 4.795], [5.673, 0.909, 0.71], [9.024, 4.85, 9.714], [6.503, 6.995, 10.565], [5.046, 5.717, 6.178], [11.029, 6.535, 7.95], [6.43, 2.745, 8.051]], "O": [[4.019, 0.715, 5.048], [2.734, 10.066, 3.198], [1.301, 6.172, 3.929], [9.694, 10.993, 6.639], [2.161, 3.148, 9.126], [3.347, 11.029, 8.689], [8.155, 9.562, 5.242], [2.522, 8.528, 8.737], [0.769, 10.235, 7.899], [2.033, 1.504, 3.417], [1.788, 0.845, 10.147], [7.91, 10.292, 7.915], [3.361, 4.545, 6.948], [10.597, 0.898, 3.855], [0.907, 10.514, 5.408], [0.299, 10.762, 1.641], [6.098, 4.648, 1.754], [9.929, 6.294, 2.52], [1.381, 7.041, 1.296], [7.396, 6.959, 1.008], [10.757, 1.188, 8.616], [7.587, 7.533, 3.557], [7.926, 3.294, 8.956], [4.701, 7.782, 10.463], [3.3, 4.223, 2.26], [2.625, 9.194, 0.146], [4.474, 6.403, 8.223], [6.12, 0.968, 9.464], [8.662, 4.507, 0.368], [6.032, 10.458, 6.162], [4.514, 1.681, 7.526], [0.768, 7.658, 6.64], [4.663, 3.509, 9.207], [5.02, 0.663, 2.397], [7.005, 2.141, 0.844], [5.254, 9.487, 8.418], [7.297, 8.355, 9.703], [0.479, 5.084, 6.453], [5.028, 5.235, 4.387], [5.387, 9.41, 3.826], [10.083, 1.391, 0.181], [1.509, 5.852, 8.656], [7.865, 1.002, 4.64], [6.076, 4.26, 6.919], [9.955, 8.35, 8.19], [9.232, 4.836, 4.833], [9.482, 5.304, 7.63], [8.652, 3.301, 2.696], [6.113, 7.279, 6.131], [6.242, 10.293, 0.222], [1.324, 2.804, 0.723], [0.276, 8.717, 3.399], [10.613, 3.712, 9.646], [10.156, 6.368, 9.747], [9.411, 8.759, 1.373], [3.325, 6.696, 5.759], [4.196, 6.804, 1.987], [8.571, 0.126, 1.997], [7.25, 1.562, 6.986], [3.237, 9.563, 6.387], [8.719, 10.522, 10.145], [0.195, 3.897, 2.982], [4.084, 1.623, 11.076], [11.081, 9.883, 10.231], [7.165, 5.653, 9.527], [2.46, 3.654, 4.677], [10.33, 2.612, 6.273], [3.197, 5.701, 10.624], [1.888, 1.598, 6.526]]}}, "run_times": ["melt and quench on the learned potential PET-MAD-S 1.6 (with VASP's single points, to correct its pressure), 6 runs (100 to 101 atoms): 7,732 to 10,149 s each on 4 vCPUs (AMD EPYC).", "r²SCAN+rVV10 relaxation in VASP, 6 runs (100 to 101 atoms): 393 to 802 s each on 16 vCPUs (AMD EPYC).", "r²SCAN response to a field in VASP, 4 runs (100 atoms): 1,890 to 4,296 s each on 16 vCPUs (AMD EPYC, Intel Xeon).", "r²SCAN+rVV10 force constants in VASP, 4 runs (100 atoms): 564 to 943 s each on 16 vCPUs (AMD EPYC, Intel Xeon).", "r²SCAN+rVV10 elastic constants in VASP, 6 runs (100 to 101 atoms): 913 to 1,555 s each on 16 vCPUs (AMD EPYC, Intel Xeon).", "HSE06 levels in VASP, 4 runs (100 atoms): 256 to 316 s each on 16 vCPUs (AMD EPYC).", "r²SCAN optical spectrum in VASP, 4 runs (100 atoms): 572 to 1,257 s each on 16 vCPUs (AMD EPYC, Intel Xeon).", "r²SCAN response to a field in VASP (again, by damped steps, as the Born charges had missed their sum rule) (100 atoms): 6,259 s on 16 vCPUs (AMD EPYC).", "r²SCAN response to a field in VASP (again, by damped steps, as the Born charges had missed their sum rule), with no result: 6,964 s on 16 vCPUs (AMD EPYC)."]}